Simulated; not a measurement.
{"film": "amorphous InGaZnO₄ (cooled at 3 K/ps)", "defect": "an oxygen vacancy", "method": "Plane-wave PAW DFT in VASP 6.6.1, with the potentials In_d, Ga_d_GW, Zn, O and H, at 450 eV, in a periodic amorphous cell of about 72 metal atoms, made self-consistent at the one k-point (¼, ¼, ¼). Each run begins with a rough one in PBEsol, which in a charged cell gives a BRMIX warning, as it starts from neutral atoms. Every run is a single point at a structure that r²SCAN relaxed in our DFT code, in a cell that a learned potential had quenched. A defect's structure is a minimum from a search about one site. It needn't be the lowest there, nor its charge the stable one. The cell has one defect for about 100 O, and a uniform background cancels any charge. Its O are matched to the perfect film's by the least movement, which also names any vacant site, and a distance from the defect is from the nearest of that site and its H. r²SCAN and LAK are meta-GGAs, and HSE06 is a screened hybrid. A shift is a core electron's binding energy, as XPS sees it, less its element's mean in the perfect cell. An initial-state shift has no hole, and is that of the depth of r²SCAN's 1s level, for the metals too. A shift with the hole comes from the cost in total energy of taking an electron from one atom's O 1s, In 3d, Ga 2p or Zn 2p shell and out of the cell, while the valence electrons relax, without spin, and the atoms and the other core electrons are held. That cost less the 1s level's depth is set against its mean over eight O, or two atoms of that metal, drawn at random from the perfect cell, and the difference is added to the initial-state shift. A defect's cell is aligned with the perfect one on the levels of the half of the atoms that lie furthest from the defect. The atoms described are any hydroxyl's O, the nearest metal to any H on metal and, where electrons are trapped, the nearby metal or pair of metals whose spheres gain most s electrons in r²SCAN. Beside an H, those must also match the metals that hold the electrons in our DFT code. If that leaves no O or no metal, the most changed one is added, which is that within 4 Å whose 1s level the defect moves most, up or down. In, Ga and Zn count as bonded to O within 2.65, 2.35 and 2.5 Å, and to H within 2.45, 2.2 and 2.25, and H to O within 1.3.", "film's_making": "The film is modelled by 8 cubic, periodic and stoichiometric cells of 168 atoms, with no surface and no hydrogen of their own. A learned potential cooled each from a melt, at 3 K/ps from 1,900 to 700 K, at no pressure. r²SCAN relaxed the cells to zero pressure, though a cube keeps a shear stress of about 1 GPa, and aged them: it put a vacancy (neutral, and +2) or a proton at each O, or a hydride beside each metal atom, relaxed, undid that and relaxed again, and kept any form that was over 0.04 eV lower with no O–O or metal–metal bond. A wider search can still find lower ones. A sputtered or ALD film isn't made so, and its structure may differ.", "known_errors": "An initial-state shift can have the wrong sign beside a defect: in our first 450 or so defects, r²SCAN's hole added 0.4 to 1.0 eV at a hydroxyl, and took 0.3 to 1.0 eV from a metal with trapped electrons, 0.2 ± 0.1 from a hydride's metal and 0.1 ± 0.2 from an O beside a vacancy. Beside a charged defect that was alone, with no free carriers, the shifts would be roughly 0.2 eV higher for each positive charge and lower for each negative one, which can be 100% of them, and that isn't added. The few drawn atoms leave the zero of the shifts with a hole unsure by about 0.04 eV, or 8% of a shift of 0.5 eV. In five defects' cells, a cutoff of 600 eV or four k-points moved r²SCAN's shifts by at most 0.01 eV, or 2% of their mean size. Between gases, such shifts were within about 5% of those of PySCF with all electrons, though each metal had only two or three gases. No larger cell was tried, and no second code has repeated a film.", "lab_check": "Against hydroxyls' measured O 1s shifts in eight crystalline hydroxides and oxyhydroxides, r²SCAN's were 14% (0.16 eV) off on average, mostly too small, which passes our bar of 25%. LAK's and HSE06's were 12% off. In amorphous InGaZnO₄, ZnGa₂O₄ and ZnAl₂O₄, seven separations of O 1s from a metal's line, less the same in that metal's own oxide, were 92% (0.23 eV) off in r²SCAN, which misses that bar, though the sources themselves scatter by 0.1 to 0.3 eV. The shifts of metal–metal bonds in GaSe and InSe had the right sign and were 33% too small, but are too few for a test. No shift at a vacancy or a hydride was checked.", "series": "XPS shifts: oxygen vacancies in amorphous InGaZnO₄ (cooled at 3 K/ps)", "cell": {"name": "cell 4, site 88", "atoms_with_no_defect": "In24 Ga24 Zn24 O96", "side_Å": 12.76, "film's_density_g/cm³": 5.88}, "charge": "0", "metals_about_the_vacant_site_in_the_perfect_film": "In2Ga", "atoms_within_4_Å_of_the_defect_or_described_below,_by_their_numbers_in_this_cell,_xyz_in_Å": "the vacant site: 0.00 0.00 0.00; Ga 47: 0.20 1.43 0.79; In 2: 0.02 0.28 -1.76; In 20: 1.36 -1.90 0.32; O 122: 1.71 -1.14 -1.69; O 84: -1.40 2.32 0.60; O 103: 2.42 -0.43 1.39; O 133: 0.04 -1.79 2.25; O 129: 0.32 1.33 2.68; O 99: -2.31 -2.10 0.16; O 118: 1.80 1.62 -2.07; O 152: -1.58 -1.12 -2.59; O 135: -3.21 0.56 -0.49; Ga 33: -2.86 -1.04 -1.30; O 96: 1.57 2.86 0.59; Zn 62: -2.25 -1.47 2.13; O 128: -1.41 1.77 -2.73; In 4: 1.39 -0.47 3.25; O 132: 0.45 -3.67 -0.19; In 19: 3.42 0.25 -1.81; In 11: -2.77 2.56 -1.15", "atoms": [{"line": "O 1s of atom 118", "is": "the most changed O within 4 Å", "neighbours_(and_how_many_O_each_metal_has)": "Ga at 1.83 Å (5 O), Zn at 2.03 Å (4 O), In at 2.14 Å (6 O), In at 2.25 Å (5 O)", "from_the_defect_Å": 3.19, "in_the_perfect_film": "Ga at 1.85 Å (5 O), Zn at 2.08 Å (4 O), In at 2.16 Å (6 O), In at 2.19 Å (6 O)", "moved_from_there_Å": 0.11, "initial-state_shift_in_r²SCAN_eV": 0.04, "of_which_the_change_from_the_perfect_film_eV": -0.32, "shift_with_the_hole_eV": {"r²SCAN": -0.01, "LAK": -0.02, "HSE06": -0.02}}, {"line": "In 3d of atom 2", "is": "a metal with a share of the trapped electrons", "neighbours": "O at 2.21, 2.25, 2.28, 2.28 and 2.35 Å; nearest metal Ga at 2.81 Å", "from_the_defect_Å": 1.78, "in_the_perfect_film": "O at 2.06, 2.17, 2.17, 2.19, 2.26 and 2.33 Å; nearest metal Zn at 2.98 Å", "moved_from_there_Å": 0.34, "s_electrons_gained_in_r²SCAN": 0.09, "initial-state_shift_in_r²SCAN_eV": 0.29, "of_which_the_change_from_the_perfect_film_eV": 0.16, "shift_with_the_hole_eV": {"r²SCAN": -0.24, "LAK": -0.25, "HSE06": -0.29}}, {"line": "Ga 2p of atom 47", "is": "a metal with a share of the trapped electrons", "neighbours": "O at 1.84, 1.89 and 1.99 Å; nearest metal In at 2.81 Å", "from_the_defect_Å": 1.64, "in_the_perfect_film": "O at 1.82, 1.84, 1.84 and 1.93 Å; nearest metal Zn at 3.05 Å", "moved_from_there_Å": 0.22, "s_electrons_gained_in_r²SCAN": 0.09, "initial-state_shift_in_r²SCAN_eV": 0.11, "of_which_the_change_from_the_perfect_film_eV": 0.15, "shift_with_the_hole_eV": {"r²SCAN": -0.47, "LAK": -0.53, "HSE06": -0.49}}], "other_atoms_within_4_Å": {"columns": "the atom (and its neighbours), its distance from the defect in Å, its initial-state shift in r²SCAN, and the change in that from the perfect film, in eV", "rows": ["In 20 (5 O, was 6 O) 2.36 0.31 0.32", "O 122 (In4, was In4Zn) 2.67 -0.11 -0.18", "O 84 (InGa2) 2.77 -0.51 -0.06", "O 103 (In3) 2.83 -0.20 0.26", "O 133 (In2GaZn) 2.88 0.18 0.00", "O 129 (In2GaZn) 3.01 -0.04 -0.10", "O 99 (In2GaZn) 3.13 0.01 0.05", "O 152 (In3Ga) 3.23 0.06 -0.16", "O 135 (InGa2) 3.30 0.10 -0.02", "Ga 33 (4 O) 3.31 0.03 -0.03", "O 96 (Ga3Zn) 3.31 0.36 -0.20", "Zn 62 (5 O) 3.43 0.45 0.07", "O 128 (In3Zn) 3.54 0.03 -0.12", "In 4 (6 O) 3.57 -0.10 0.02", "O 132 (In2Zn) 3.70 -0.44 0.01", "In 19 (6 O) 3.88 -0.06 -0.07", "In 11 (6 O) 3.94 0.19 -0.06"]}, "initial-state_shifts_in_r²SCAN_of_the_cell's_95_O": {"mean_change_from_the_perfect_film_of_the_12_within_4_Å_eV": -0.07, "greatest_eV": {"here": 0.88, "at_the_same_sites_in_the_perfect_film": 0.93}, "number_over_+0.8_eV": {"here": 2, "at_the_same_sites_in_the_perfect_film": 2}}, "mean_seconds_for_one_hole_on_16_vCPUs,_with_the_last_two_starting_from_r²SCAN's_orbitals": {"the start in PBEsol": 225, "r²SCAN": 390, "LAK": 456, "HSE06": 2824}, "run_times": ["r²SCAN ground state, with core levels and field gradients, in VASP, 2 runs (167 to 168 atoms): 668 to 926 s each on 16 vCPUs (AMD EPYC).", "single points with a core hole in r²SCAN, then LAK, then HSE06, in VASP, 3 runs (167 atoms): 2,791 to 5,486 s each on 16 vCPUs (AMD EPYC, Intel Xeon).", "LAK ground state, with core levels and field gradients, in VASP (167 atoms): 737 s on 16 vCPUs (AMD EPYC).", "HSE06 ground state, with core levels and field gradients, in VASP (167 atoms): 2,807 s on 16 vCPUs (Intel Xeon)."]}